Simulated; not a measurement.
{"formula": "NiAuO2", "space_group": "R-3m", "property": "magnetic moments under pressure", "method": {"name": "r²SCAN+U (U = 2.4 eV on Ni), from cells of slightly less and more volume with the shape and atoms relaxed, at 0 K", "program": "dft", "known_error": "In our tests of r²SCAN on three strongly magnetic metals, the net moment's fall with pressure was within 12% of the measured one in two of them, but three times too small in YFe₂, and in 29 crystals whose d ln m/d ln V was 1 or more, another meta-GGA found no magnetic order in half, and typically differed by a factor of two in the rest."}, "notes": ["The values leave out spin–orbit coupling.", "The remaining notes are on the crystal's structure and ground state.", "r²SCAN+U can choose the wrong magnetic order, or give one to a crystal that really has none."], "caution": "The crystal's structure or ground state is in some doubt; see the notes after the results.", "structure": {"cell": {"a": 2.98, "c": 18.051}, "sites": [["Ni", "3a", 0, 0, 0], ["Au", "3b", 0, 0, 0.5], ["O", "6c", 0, 0, 0.3892]], "relaxed_in": "r²SCAN+U (U = 2.4 eV on Ni)", "starting_structure": "a calculated one from the Materials Project"}, "values": {"log_moment_slope_with_log_volume": 1.05, "hydrostatic_bulk_modulus_GPa": 157}, "ground_state": {"method": "r²SCAN+U", "program": "dft", "energy_above_hull_meV_per_atom": 0, "magnetic_order": "ferromagnetic", "kind_of_order_is_decided_in_this_method": false}, "notes_on_the_results": {"notes": ["With 2% less and more volume (steps of 0.02 in ln V), and the shape and atoms relaxed, in the same magnetic order, the pressure changes by +3.32 and −2.98 GPa, which is a bulk modulus of 157 GPa. Each 1% of volume changes a by 0.45% and c by 0.09%.", "The integral of the spin density's size, which is 0.45 μB per atom, changes by −2.04% when squeezed and by +2.15% when stretched, so d ln m/d ln V is 1.05. The net moment changes by +0.007 and −0.008 μB per formula unit.", "The remaining notes are on the crystal's structure and ground state.", "The magnetic order is undecided, since the lowest states are too close to rank with confidence.", "The crystal comes out as a metal with its U, which suits insulators: a U favours moments, and an order of charges or orbitals that would open a gap can be missed."]}, "run_times": {"this_property": ["r²SCAN+U relaxation in a fixed cell, 5 runs (4 atoms, 5,324 k-points, spin-polarised): from 15 s (1 step) to 33 s (3 steps) on 16 vCPUs, summing to 1.9 min."]}}